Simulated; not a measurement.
{"formula": "Ta4Rh5Sb5", "space_group": "I-4", "property": "surface energy and band edges", "of": {"face": "(3 1 2)", "terminations": ["Ta2RhSb3 (out of Ta4Rh3Sb4), with Rh (out of RhSb) at 0.20 Å and Rh at 2.02 Å beneath it as cut", "Sb (out of RhSb), with Ta2Rh3Sb (out of Ta4Rh4Sb4) at 0.19 Å and RhSb at 2.16 Å beneath it as cut"]}, "method": {"name": "r²SCAN on a slab, with HSE06 for the band edges that are marked so", "program": "dft", "known_error": "In our tests on ten faces, ionisation energies were on average 0.4 eV off in HSE06 and 0.8 in r²SCAN, and up to 1.1 and 1.7 too low (MgO), and seven faces' affinities 0.3 and 0.4 eV off on average, and up to 0.9 and 1.2; the surface energy is untested."}, "notes": ["The band edges given are the crystal's own.", "The surface stress is rough: in our test on one face of a metal, it went from 0.8 to 1.9 N/m with the mesh and the thickness.", "The cut isn't flat, but goes round some atoms.", "The slab's two sides differ, so its energy and stress are their means, and any pair of numbers is in the order of the terminations.", "The slab is bare and stoichiometric. A learned potential (PET-OMat) chose its cut and starting positions, from which r²SCAN relaxed it, with its middle held. A reconstruction may have been missed.", "The values leave out spin–orbit coupling."], "caution": "Some of these results are doubtful; see the notes after them.", "structure": {"cell": {"a": 9.673, "c": 6.176}, "sites": [["Ta", "8g", 0.0981, 0.1995, 0.2538], ["Rh", "2a", 0, 0, 0], ["Rh", "8g", 0.1082, 0.7142, 0.4778], ["Sb", "2c", 0, 0.5, 0.25], ["Sb", "8g", 0.0898, 0.2154, 0.7573]], "relaxed_in": "r²SCAN", "starting_structure": "a calculated one from the Open Quantum Materials Database", "slab": {"atoms": 112, "thickness_A": 17.4, "surface_cell": {"a": 7.5, "b": 17.88, "gamma": 82.2}}}, "values": {"mean_surface_energy_J_per_m2": 1.84, "ionisation_energy_eV": [4.96, 4.75], "electron_affinity_eV": [3.78, 3.57], "ionisation_energy_hse06_eV": [5.11, 4.89], "electron_affinity_hse06_eV": [3.53, 3.31], "work_function_eV": [4.49, 4.28], "mean_tensile_surface_stress_averaged_over_directions_N_per_m": 0.9, "outer_atoms_move_out_from_slab_middle_A": [{"Sb": {"least": -0.23, "greatest": 0.11}, "Ta": -0.25, "Rh": -0.12}, {"Sb": 0.35}]}, "ground_state": {"method": "r²SCAN", "program": "dft", "energy_above_hull_meV_per_atom": 0, "magnetic_order": "none"}, "notes_on_the_results": {"notes": ["Relaxing moves Ta atoms by up to 2.1 Å, so the values are of a face that has rearranged, and may no longer end as it was cut.", "The slab has no gap, because its faces have states of their own or charge passes between them. Moments or a larger reconstruction could open a gap and lower the energy.", "The band edges in HSE06 rest on its gap for the crystal, of 1.58 eV. In our tests on eight semiconductors of Ru or Ir, HSE06's gaps were 0.3 eV wider than measured on average, and r²SCAN's were the nearer in six.", "HSE06 was run on a mesh that is coarse for a slab with no gap, so its band edges are less sure.", "The cut breaks 12.0 Ta–Sb (3.02 to 3.13 Å), 9.0 Rh–Sb (2.65 to 2.71 Å) and 6.0 Ta–Rh (2.60 to 2.66 Å) bonds per nm², for the two new faces together.", "Another cut of this face gives 1.8 J/m², as the mean of its two sides.", "The remaining notes are on the crystal's structure and ground state.", "Without spin–orbit coupling, a narrow gap in r²SCAN of a compound of Sb, Te, Hg or Tl can be too wide as well as too narrow."]}, "run_times": {"this_property": ["The learned potential PET-OMat, first guess at the structure, which DFT may not use (14 atoms): 8 s on 4 vCPUs (AMD EPYC).", "The learned potential PET-OMat, screening and relaxations of candidate slabs, 3 runs (at most 128 atoms): from 43 s (1 face) to 5.6 min (15 faces) on 16 vCPUs, summing to 7.2 min.", "r²SCAN single point, 31 runs: from 19 s (28 atoms, 24 k-points) to 18 min (112 atoms, 32 k-points, cell with vacuum) on 16 vCPUs, summing to 1.8 h.", "r²SCAN single point, 2 runs (14 atoms): 27 s (48 k-points) and 38 s (72 k-points) on 4 vCPUs (Intel Xeon).", "r²SCAN relaxation in a fixed cell, 16 runs (cell with vacuum): from 38 s (70 atoms, 3 k-points, 6 steps) to 21 min (112 atoms, 15 k-points, 5 steps) on 16 vCPUs, summing to 75 min.", "HSE06 single point with band energies (14 atoms, 81 k-points, bands at 5 k-points): 2.7 min on 16 vCPUs (Intel Xeon).", "r²SCAN single point with band energies, 2 runs (14 atoms, bands at 1 k-point): 13 s (45 k-points) and 18 s (81 k-points) on 4 vCPUs (Intel Xeon).", "r²SCAN single point with band energies, 2 runs (84 atoms, cell with vacuum): 8.5 min (15 k-points, bands at 14 k-points) and 9.4 min (12 k-points, bands at 17 k-points) on 16 vCPUs (Intel Xeon).", "HSE06 single point, 6 runs (cell with vacuum): from 4.2 min (56 atoms, 6 k-points) to 31 min (70 atoms, 6 k-points) on 16 vCPUs, summing to 81 min.", "Together these used 78 vCPU-hours.", "These runs were for 6 cuts of its faces together."]}}